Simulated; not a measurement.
{"step": "MoCp2Cl2* → MoCpCl2* + (Cp)*", "covered_by": "Cl*, 12 in the cell, or 6.8 a nm²", "abbreviations": {"Cp": "cyclopentadienyl, C5H5"}, "face": "Mo(110)", "about": "Part of a network of reactions for the thermal atomic layer deposition of Mo on itself. The slab was cut from the crystal at rev-vdW-DF2's lattice (a = 3.149 Å), and is 6.7 Å thick, with its lowest 50% of atoms held. In rev-vdW-DF2's tests of this slab with Cl, CO and an adatom, a finer k-mesh than the energies' moved an energy of adsorption by up to 0.03 eV (1.5%), a wider cell (where the site was the same) by 0.02 eV (0.8%), and more held layers by 0.02 eV (0.9%), where the percentages are of those energies' mean size. ", "method": "Plane-wave PAW DFT in our DFT code. rev-vdW-DF2 made the structures and vibrations, from starts that learned potentials proposed, and r²SCAN+rVV10, optB88-vdW and RPBE are single points on those structures. optB88-vdW is close kin to rev-vdW-DF2, so their agreement shows little. RPBE has no dispersion, so it binds large fragments too weakly, to the slab and to each other. A star marks what is adsorbed. Energies are electronic, with no zero-point energy unless they say so. PET-MAD ran with D3 dispersion. The slab is Mo100, with its lowest 50 atoms held, in a cell of 1.75 nm² by 27.5 Å, with a dipole correction. Its k-mesh is 2×2 shifted for structures and 3×3 for energies, which are extrapolated from a Gaussian smearing of 0.2 eV. Each energy had a search for lower electronic states. rev-vdW-DF2's also tested for a magnet, and the other methods have spin only where it found one. In a bond or a structure the slab's atoms are marked (s) and the layer's (l), and z is from the slab's highest atom under the layer alone. Atoms count as bonded within 1.22 times the sum of their covalent radii plus 0.1 Å, and hollows of different stacking aren't told apart. Wavenumbers are with the slab held still, so by the reduced mass the stretch of a bond to one of its atoms is too low, by up to about half where that atom is much the lighter. The layer is held still too, so the stretch of a heavy atom's bond to one of its light atoms can be several times too low. The layer's copies are spectators, and whatever the equation names is added to them. Every structure has that same count, which stay whole on the slab but are arranged anew, and its energy is taken against the layer alone, as its own search arranged it, which needn't be the lowest way. What is added can squeeze the spectators into the rest of a small cell, which can cost more than on a wide face at this coverage. Only a metal atom that is added, bare or in a complex, may bond to spectators, and not if one of its ligands is their like. Any other bond to one counts as another species, and so as another step. Whether such a layer would form, or last at a process's temperature, isn't tested here. Each reactant and product is at its lowest found, in a cell of its own with the whole layer. But MoCp2Cl2* was sought by landing the free molecule, so a lower form may lie behind a barrier. A path may pass through such a form, and the values still count from the given one.", "the_layer_alone_in_rev-vdW-DF2": {"copies_by_their_bonds": {"Cl to 3 Mo": 11, "Cl to 2 Mo": 1}}, "search": "The learned potential PET-MAD began 64 scans, tried tops in 32 further arrangements of the spectators, and refined the lowest. DFT tried 1 of its lowest paths, and a lower one may exist. Moves between sites, of the spectators too, are taken to be faster than the step.", "known_errors": ["Against 15 barriers of small molecules on Ru, Rh, Ir and NiAl, derived from measurements (three are those of functionals that match molecular beams, one of them RPBE), the mean absolute error was 0.41 eV (46% of the mean size) in rev-vdW-DF2, 0.50 (55%) in r²SCAN+rVV10, 0.35 (39%) in optB88-vdW and 0.16 (18%) in RPBE. On average rev-vdW-DF2 put the 7 from the gas 0.56 eV (77%) too low, the 5 splittings on the surface 0.29 eV (31%) too low and the 3 recombinations 0.28 eV (22%) too high. In rev-vdW-DF2, 29 differences between them of over 0.2 eV (0.87 on average) were 58% off, and 86% had the right sign. So rev-vdW-DF2 missed our pass mark (0.2 eV and 25%, with differences under 50% off and 85% right in sign). RPBE met it. Trends between faces are barely tested. No measured case had a halogen, a precursor or a large ligand, or was on Mo or a silicide.", "In all 26 whole reactions that were checked against tabulated enthalpies (of metal halides, carbonyls and RuO₄), all four methods put the way from the gaseous precursor to the film too far uphill, by a mean 1.6 to 1.9 eV a molecule (47% to 57% of the mean size). Their spread doesn't show this error, and how it's shared among the steps is unknown.", "That check is of clean faces. Among spectators only two values were checked, water's binding among O on Ru and CO's barrier to burning among O on Rh (with 0.44 of a layer, against the measured 0.5), and the mean absolute error was 0.18 eV (20% of the mean size) in rev-vdW-DF2, 0.33 (37%) in r²SCAN+rVV10, 0.18 (21%) in optB88-vdW and 0.27 (30%) in RPBE. These are too few for a pass.", "A lower arrangement may exist. A fragment that is no step's reactant has seldom had such a start.", "Of 161 random states and tops on covered faces, a search twice as long from another seed found one lower by over 0.1 eV for 29 (18%), by 1.12 eV at most, and only a higher one for 25. It found one for 1 of the 2 that had none.", "In 14 random cases with no spin in the narrower cells, VASP's r²SCAN+rVV10 gave the saddles' heights over their two ends within 0.008 eV of this program's on average (1.0% of their mean size), and 0.04 eV at worst."], "outcome": "On the lowest proposed path DFT couldn't converge this step's saddle, so the barrier is only an estimate, which may be too high or too low. The top is no stationary point: DFT relaxed it with its reacting coordinates held where PET-MAD's path was highest, and with springs on any other bond within the adsorbate that was about to part. Its distances from the slab were held too, as a first relaxation slid away from that point or was otherwise unsound. ", "in_rev-vdW-DF2": {"apart": {"MoCp2Cl2*": "Cl to 2 Mo; Cl to 1 Mo"}, "at_the_top": {"bonds_to_the_slab_Å": {"Cl22–Mo(s)": [2.45, 2.61, 2.69], "Cl23–Mo(s)": [2.41]}, "own_bonds_Å": {"C2–C4": 1.37, "Mo1–C6": 2.41, "C4–C6": 1.46, "Mo1–C8": 2.23, "C6–C8": 1.45, "Mo1–C10": 2.57, "C2–C10": 1.43, "C8–C10": 1.43, "Mo1–C12": 2.35, "Mo1–C14": 2.31, "C12–C14": 1.43, "Mo1–C16": 2.31, "C14–C16": 1.42, "Mo1–C18": 2.33, "C16–C18": 1.42, "Mo1–C20": 2.32, "C12–C20": 1.43, "C18–C20": 1.42, "Mo1–Cl22": 2.5, "Mo1–Cl23": 2.41}, "bader_charge_e": -0.53, "bader_charges_e": {"Mo1": 1.26, "C2": -0.04, "C4": -0.04, "C6": -0.16, "C8": -0.19, "C10": -0.11, "C12": -0.14, "C14": -0.12, "C16": -0.12, "C18": -0.1, "C20": -0.12, "Cl22": -0.62, "Cl23": -0.57}, "work_function_eV": {"the_layer_alone": 4.7, "with_it": 4.07}, "wavenumbers_cm-1": "47 52 59 71 83 100 109 137 151 154 178 182 212 228 241 264 277 306 318 347 386 553 561 578 601 715 752 762 786 806 810 814 826 835 840 851 887 892 910 956 966 1003 1026 1040 1041 1053 1056 1111 1121 1228 1246 1306 1340 1350 1371 1385 1410 1412 1478 2944 3097 3110 3122 3130 3135 3137 3144 3154 3162", "to_the_nearest_spectators_Å": ["H15–Cl(l) 2.80", "Cl23–Cl(l) 3.08", "H13–Cl(l) 3.19"]}}, "notes": ["MoCp2Cl2* is bound differently on the clean face (Mo to 1 Mo; C to 2 Mo (×2); C to 1 Mo (×3); H to 1 Mo; Cl to 2 Mo; Cl to 1 Mo), so the two faces' values are of unlike states.", "The clean face's top is no saddle.", "The two faces' tops are bound in unlike ways, so their difference includes a change of path.", "In RPBE the reactant lies above the free molecule at this structure, so barriers and rates from that state mean little there."], "doubts": ["The barrier to getting through the layer from the gas has no estimate here, and may be what limits this step.", "Some of these results are doubtful; see the notes after them."], "notes_on_the_results": {"doubts": ["In rev-vdW-DF2 3 of 7 starts of MoCp2Cl2* didn't stay as they were. The lowest of those became MoH(cyclo[CCHCHCHCH])CpCl2*, 0.54 eV below the given state, which may be short-lived.", "In rev-vdW-DF2 1 of 5 starts of MoCp2Cl2* on the clean face didn't stay as they were. The lowest of those became Mo(cyclo[CCHCHCHCH])CpCl* + Cl* + H*, 3.15 eV below the given state, which may be short-lived.", "On PET-MAD 28 of 64 starts of MoCp2Cl2* on the clean face broke up, so it may split as it lands. Its state is only the lowest that stayed whole."]}, "run_times": ["a search for a fragment's layers with the learned potential PET-MAD (125 atoms): 3,703 s on 16 vCPUs (Intel Xeon).", "anneals by molecular dynamics, and relaxations with a learned potential, and not DFT (112 atoms): 143 s on one shared H100.", "relaxations with a learned potential, and not DFT (112 atoms): 2 s on one shared H100.", "rev-vdW-DF2 relaxation of a slab in our DFT code, 4 runs (112 atoms): 140 to 369 s each on 16 vCPUs (AMD EPYC, Intel Xeon).", "rev-vdW-DF2 single point on a slab in our DFT code, with a search for lower electronic states, 2 runs (112 atoms): 100 to 813 s each on 16 vCPUs (AMD EPYC, Intel Xeon).", "a search for a fragment's poses with the learned potential PET-MAD (123 atoms): 696 s on 16 vCPUs (AMD EPYC).", "a search for a step's saddles with the learned potential PET-MAD, 2 runs (123 to 135 atoms): 5,843 to 6,213 s each on 16 vCPUs (AMD EPYC).", "a search for a fragment's poses among spectators with the learned potential PET-MAD (135 atoms): 792 s on 16 vCPUs (Intel Xeon).", "a run of our DFT code that needed more memory, 4 runs (112 to 135 atoms): 932 to 10,881 s each on 16 vCPUs (Intel Xeon).", "rev-vdW-DF2 search for a saddle and its ends in our DFT code, with the learned potential PET-MAD choosing the steps (135 atoms): 10,318 s on 32 vCPUs (Intel Xeon).", "rev-vdW-DF2 single point on a slab in our DFT code, with a search for lower electronic states, 2 runs (112 to 135 atoms): 616 to 942 s each on 32 vCPUs (Intel Xeon).", "r²SCAN+rVV10 single point on a slab in our DFT code, with a search for lower electronic states, 2 runs (112 to 135 atoms): 691 to 969 s each on 16 vCPUs (Intel Xeon).", "optB88-vdW single point on a slab in our DFT code, with a search for lower electronic states, 2 runs (112 to 135 atoms): 95 to 219 s each on 16 vCPUs (AMD EPYC, Intel Xeon).", "RPBE single point on a slab in our DFT code, with a search for lower electronic states, 2 runs (112 to 135 atoms): 142 to 180 s each on 16 vCPUs (Intel Xeon).", "rev-vdW-DF2 relaxation of a held top in our DFT code, with the learned potential PET-MAD choosing the steps (135 atoms): 640 s on 16 vCPUs (AMD EPYC).", "rev-vdW-DF2 search for a saddle and its ends in our DFT code, with the learned potential PET-MAD choosing the steps (135 atoms): 11,361 s on 16 vCPUs (Intel Xeon).", "rev-vdW-DF2 force constants of an adsorbate by finite differences in our DFT code, 2 runs (135 atoms): 4,184 to 6,008 s each on 16 vCPUs (Intel Xeon).", "rev-vdW-DF2 force constants of an adsorbate by finite differences in our DFT code, 2 runs (135 atoms): 2,403 to 2,590 s each on 32 vCPUs (Intel Xeon)."]}